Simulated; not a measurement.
{"formula": "Nb2SnC", "space_group": "P6_3/mmc", "property": "relaxed structure and ground state", "method": {"name": "OFR2", "program": "VASP 6.6.1", "in_general": "The crystal is relaxed with density functional theory in VASP, a plane-wave PAW code, using OFR2, a meta-GGA functional that takes the density's Laplacian in place of the orbitals' kinetic energy, with spin. DFT starts from a learned potential's guess (PET-MAD or PET-OMat) where that lies near the starting structure, and from the starting structure too where the guess goes far. A few collinear magnetic orders are tried wherever a moment survives, and the relaxation keeps the starting symmetry unless such an order lowers it. All this is at 0 K, for perfectly ordered crystals, without zero-point energy, spin–orbit coupling, a Hubbard U or long-range dispersion forces. VASP gives the energies, forces and stresses, and our own optimiser moves the atoms and the cell, with the stress corrected for the finite cutoff. In our tests 14 of 17 magnets with up to four atoms gave a result, for 4 to 38 core-hours each, and most larger ones hadn't after three hours on 16 CPUs. Its stress missed its energy's slope by enough to move the volumes of elemental H, Mn and Fe by 4 to 5%, and its forces on Zr were noisy by up to 0.08 eV/Å. Two elements that it doesn't take here converged in it to energies that seem too low by over 0.1 eV per atom, and a compound could do the same.", "caveats": ["In our tests this functional took one or more elements, which it isn't run on, to energies that seem too low by over 0.1 eV per atom. A compound could do the same."]}, "structure": {"cell": {"a": 3.261, "c": 13.694}, "sites": [["Nb", "4f", "1/3", "2/3", 0.5832], ["Sn", "2c", "1/3", "2/3", 0.25], ["C", "2a", 0, 0, 0]], "relaxed_in": "OFR2", "starting_structure": "a calculated one from the Materials Project", "before_relaxation": {"space_group": "P6_3/mmc", "cell": {"a": 3.283, "c": 13.769}, "sites": [["Nb", "4f", "1/3", "2/3", 0.5833], ["Sn", "2c", "1/3", "2/3", 0.25], ["C", "2a", 0, 0, 0]]}}, "values": {"volume_Å3_per_atom": 15.76, "density_g_per_cm3": 8.34, "formation_energy_eV_per_atom": -0.507, "band_gap_eV": 0.0, "magnetic_order": "none"}, "notes_on_the_results": {"notes": ["Relaxed Nb₂SnC: space group P6_3/mmc, 8 atoms in the primitive cell, 15.76 Å³ per atom, 8.34 g/cm³", "Neighbours: Nb has 3 C at 2.20 Å, 9 Nb (3 at 2.96 and 6 at 3.26 Å) and 3 Sn at 2.96 Å. Sn has 6 Nb at 2.96 Å and 6 Sn at 3.26 Å [anticuboctahedron]. C has 6 Nb at 2.20 Å [CNb₆ octahedron, angles 84 to 96°].", "Formation energy: −0.507 eV per atom, from bcc Nb (space group Im-3m), grey Sn (space group Fd-3m) and graphite (space group P6_3/mmc).", "Magnetism: no moments survive from a start with parallel spins.", "Band gap (OFR2): none, so it is a metal. The density of states at the Fermi level, averaged over about 0.1 eV, is 0.42 per eV per atom."]}, "run_times": {"this_calculation": ["VASP, OFR2 single point, 2 runs (8 atoms): 8.0 min (72 k-points, spin-polarised, light settings) and 17 min (432 k-points) on 4 vCPUs (Intel Xeon).", "The learned potential PET-OMat, finite-difference Hessian to precondition DFT's relaxation, 2 runs (8 atoms): 6 to 10 s each on 4 vCPUs.", "VASP, OFR2 relaxation, 2 runs (8 atoms, 3 steps): 14 min (432 k-points) and 14 min (243 k-points) on 16 vCPUs (AMD EPYC).", "VASP, OFR2 single point, with its SCF unconverged, 2 runs (8 atoms, 300 k-points, spin-polarised, light settings): 11 to 12 min each on 4 vCPUs (Intel Xeon).", "VASP, check of an input that wasn't run, unfinished: 1 s on 4 vCPUs (Intel Xeon).", "VASP, OFR2 single point with band energies (8 atoms, 432 k-points, bands at 96 k-points): 8.5 min on 16 vCPUs (AMD EPYC).", "Together these used 13 vCPU-hours."]}}